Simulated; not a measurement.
{"material": "amorphous SiO₂/largely crystalline HfO₂ with an oxide layer of 75% Dy and 25% B", "family": "dipole layers between amorphous silica and largely crystalline hafnia", "design": {"dopant": "Dy", "codopant": "B", "share": 25}, "added_cations_1e14_per_cm2": {"B": 1.81, "Dy": 5.44}, "method": "Learned potentials made this structure. NEP89 quenched the two films, and PET-MAD relaxed them, and then, with every mass set to 25 u, melted the middle of the stack at 5000 K, held it at 3200 K for 4.5 ps, cooled it to 1400 K in 9 ps and then to 100 K, and relaxed it. r²SCAN in our DFT code at 500 eV (PAW, Γ point, dipole correction) then relaxed it for up to 12 steps, towards 0.12 eV/Å. Atoms tagged 0 stayed where the potentials put them, and those tagged 2 moved as one body. The undoped stacks' and crystalline oxides' values were calculated beforehand in our DFT code, with the same PAW files. A threshold shift is the vacuum step of a blank, which is the same stack with a layer of HfO₂, less this stack's. The learned potential is poor for open 4f shells, so it melted Y in place of Dy, and only the DFT relaxation tells the two apart. There Dy is trivalent, with its 4f electrons held in the core, so their levels are left out of the gap.", "check_against_measurements": "This method missed its check: for six elements, differences between mean shifts were 0.32 V off, where 0.25 was allowed and predicting no change gives 0.44. That supports a large change's direction, and not its size. The other quantities are unchecked. No measured shift was compared for B. Measured with Dy alone, in other stacks: about −0.25 V from a 1 nm cap, of which an unknown share reached the interface (Van Elshocht et al., Journal of Vacuum Science and Technology B 27, 209, 2009).", "limits": "There is no silicon channel, gate metal or fixed charge, and the layer was put at the interface by hand. The potentials have no explicit long-range electrostatics. PET-MAD's energies favour large dipoles more than r²SCAN's do, so it probably exaggerates differences between layers. The slab's free faces can set its gap. The melt's height is fixed by an assumed volume for each oxide, which the added thickness mostly repeats.", "note": "This is one small glass. Its step scatters from glass to glass by 0.6 to 1.2 V, depending on the layer, so only the mean of many is a prediction. A state's shares are as our DFT code divides it among the atoms, and another division would give other shares.", "caution": "Some of these results are doubtful; see the notes after them.", "zero_of_the_shifts": "The blank only adds HfO₂ to HfO₂, which should shift nothing, yet its vacuum step lies 0.26 ± 0.05 V from that of the stack with no layer, for an unknown cause. So the zero of these shifts is unsure by about that much, and those from the blank were mostly more negative than the measured ones. This layer's mean shift is negative from the blank and positive from the stack with no layer, so the calculation doesn't show which way it moves a threshold.", "threshold_shift_of_all_cells_V": {"mean": -0.259, "standard_error": 0.069, "cells": 128, "mean_from_the_stack_with_no_layer": 0.006}, "r2SCAN": {"vacuum_step_hafnia_less_silica_eV": -1.294, "slab_gap_eV": 3.969, "highest_filled_state_shares": {"O": 0.96, "Si": 0.01, "Hf": 0.01, "Dy": 0.02, "B": 0.0}, "lowest_empty_state_shares": {"O": 0.4, "Si": 0.0, "Hf": 0.6, "Dy": 0.0, "B": 0.0}, "threshold_shift_V": 0.546, "largest_force_left_eV_per_angstrom": 0.54, "dopants": {"B": {"effective_coordination_number": 2.95, "oxygen_bond_angstrom": 1.375, "share_of_its_oxygens_on_Si": 0.0, "share_of_its_oxygens_on_Hf": 0.33}, "Dy": {"effective_coordination_number": 4.87, "oxygen_bond_angstrom": 2.221, "share_of_its_oxygens_on_Si": 0.32, "share_of_its_oxygens_on_Hf": 0.48}}, "Si_O_Si_bridges": 44, "oxygens_on_one_Si": 8, "O_O_bonds": 0}, "structure_from_the_learned_potentials": {"cell_angstrom": [10.5, 10.5, 29.0], "elements": "O Si Si O Si Si O O O O O O O O Si Si O Si O O Si O Si O O O O O O O O O Si Si Si Si O Si O O O O O O O O O Si Si Si O O Si O Si Si Si O O Si O Si O O O O O O O O Si O O O O Hf O Hf Hf O O Hf O O Hf O O O O O O O O O Hf O O O O Hf Hf O Hf Hf Hf O O Hf O Hf O O Hf Hf Hf O Hf O Hf Hf O Hf O O O O O O O O O O O O Hf O O Hf O O Hf Hf O O O Dy Dy Dy B O B O O Dy Dy Dy O O O O O O O O", "tags": "00111101010010011110101010000111100000111001111110000100010111100000100121211221211121122222111212121221122221222221121211111112212111122221121211111111111111111111", "positions_angstrom": [[3.792, 8.636, 7.652], [7.759, 6.128, 5.92], [9.69, 0.948, 9.298], [5.185, 9.49, 12.303], [10.418, 8.754, 8.837], [1.521, 10.307, 10.909], [2.529, 9.743, 5.723], [4.222, 5.349, 9.848], [0.84, 8.974, 7.527], [9.764, 7.285, 9.086], [9.82, 1.981, 8.055], [0.315, 0.647, 6.035], [0.818, 8.891, 10.212], [5.934, 2.507, 5.629], [5.158, 8.145, 8.394], [5.711, 0.523, 12.046], [8.125, 3.207, 11.815], [3.131, 1.372, 9.087], [4.878, 1.602, 12.909], [5.305, 6.587, 8.011], [2.503, 3.757, 11.167], [7.894, 6.068, 7.53], [4.888, 5.334, 11.338], [7.062, 10.428, 5.583], [6.624, 3.111, 9.564], [6.581, 5.103, 5.471], [7.075, 1.338, 7.781], [5.059, 8.904, 5.346], [7.426, 7.683, 5.51], [5.104, 8.378, 9.968], [2.893, 8.25, 11.545], [5.85, 0.822, 10.45], [7.507, 4.045, 10.556], [0.003, 4.905, 6.058], [1.467, 10.311, 6.808], [2.9, 5.617, 5.852], [6.392, 8.9, 7.651], [5.436, 4.038, 5.937], [3.92, 4.214, 11.978], [4.876, 6.784, 12.079], [8.549, 1.258, 10.371], [0.161, 3.307, 5.905], [8.515, 2.015, 5.732], [6.47, 5.064, 11.24], [1.319, 10.271, 12.481], [0.555, 0.905, 10.148], [2.876, 2.844, 9.774], [8.437, 1.609, 11.971], [6.08, 1.656, 9.061], [7.073, 1.446, 6.163], [10.377, 5.223, 7.657], [4.625, 1.343, 8.361], [3.629, 8.592, 6.017], [8.65, 4.932, 9.752], [6.535, 8.962, 6.012], [9.963, 1.967, 6.435], [4.356, 5.309, 8.276], [1.69, 5.139, 10.886], [9.2, 5.596, 5.337], [4.566, 1.895, 14.538], [2.971, 0.226, 10.269], [4.481, 8.264, 11.477], [9.336, 9.938, 8.764], [1.372, 5.433, 5.384], [4.016, 4.548, 5.265], [2.956, 5.472, 7.478], [5.168, 4.098, 7.552], [2.117, 0.875, 7.882], [9.595, 1.22, 12.98], [3.246, 7.139, 5.445], [9.157, 5.873, 8.51], [7.262, 0.614, 12.566], [4.304, 7.484, 23.735], [5.94, 1.511, 18.097], [0.807, 10.298, 23.69], [6.026, 0.067, 19.603], [4.377, 9.19, 19.943], [0.806, 3.678, 22.2], [4.307, 8.93, 22.213], [7.616, 5.005, 15.557], [6.058, 5.093, 21.718], [2.53, 5.448, 19.545], [7.716, 9.14, 20.079], [0.484, 1.203, 19.271], [4.305, 3.677, 22.202], [9.533, 3.851, 18.2], [0.223, 8.259, 15.55], [6.058, 10.343, 21.728], [0.805, 5.044, 23.675], [7.804, 10.298, 23.689], [7.808, 5.045, 23.675], [2.556, 5.092, 21.719], [7.69, 3.907, 20.015], [2.68, 6.663, 17.851], [2.538, 0.009, 19.531], [7.803, 2.24, 23.731], [4.742, 7.893, 16.134], [7.803, 7.485, 23.733], [0.747, 6.456, 19.566], [6.055, 6.34, 23.305], [5.963, 9.441, 15.886], [4.304, 2.238, 23.733], [0.806, 8.932, 22.215], [1.011, 2.828, 18.229], [7.647, 2.671, 18.296], [2.557, 2.563, 21.918], [9.556, 7.817, 21.923], [7.806, 8.931, 22.214], [9.555, 10.344, 21.733], [6.049, 5.347, 19.618], [6.055, 7.817, 21.922], [2.555, 10.344, 21.73], [9.555, 6.338, 23.305], [9.554, 1.096, 23.314], [2.555, 6.34, 23.305], [2.627, 1.526, 18.095], [9.579, 5.327, 19.606], [0.806, 2.24, 23.729], [9.565, 10.357, 19.656], [6.055, 1.092, 23.312], [0.84, 9.273, 20.064], [7.832, 7.834, 18.424], [6.148, 6.669, 17.976], [2.672, 9.257, 18.001], [0.864, 3.933, 20.016], [6.222, 9.305, 17.928], [4.287, 1.199, 19.951], [9.555, 2.565, 21.919], [4.31, 10.296, 23.687], [5.954, 4.031, 17.974], [4.307, 5.044, 23.675], [3.019, 1.659, 14.832], [9.308, 6.499, 17.773], [2.66, 4.027, 18.077], [4.235, 7.871, 18.168], [9.556, 5.092, 21.717], [6.054, 2.564, 21.918], [7.804, 3.679, 22.2], [2.556, 7.818, 21.923], [4.363, 3.934, 20.072], [4.279, 2.64, 18.515], [2.556, 1.095, 23.312], [9.389, 9.162, 18.083], [0.806, 7.484, 23.734], [7.844, 6.468, 19.91], [5.674, 5.187, 15.982], [9.557, 4.892, 16.127], [9.428, 9.633, 14.17], [9.86, 1.706, 16.144], [0.28, 2.797, 16.245], [0.214, 7.256, 14.598], [7.666, 8.954, 15.186], [8.638, 1.831, 16.755], [1.175, 7.044, 11.579], [1.248, 1.591, 13.736], [0.804, 7.957, 17.739], [4.32, 6.475, 19.771], [1.676, 2.853, 12.168], [7.944, 1.159, 19.58], [10.381, 7.665, 13.296], [5.4, 0.668, 15.269], [5.025, 3.341, 15.137], [0.432, 5.961, 14.911], [10.297, 0.639, 15.462]]}, "structure_after_r2SCAN": {"cell_angstrom": [10.5, 10.5, 29.0], "elements": "O Si Si O Si Si O O O O O O O O Si Si O Si O O Si O Si O O O O O O O O O Si Si Si Si O Si O O O O O O O O O Si Si Si O O Si O Si Si Si O O Si O Si O O O O O O O O Si O O O O Hf O Hf Hf O O Hf O O Hf O O O O O O O O O Hf O O O O Hf Hf O Hf Hf Hf O O Hf O Hf O O Hf Hf Hf O Hf O Hf Hf O Hf O O O O O O O O O O O O Hf O O Hf O O Hf Hf O O O Dy Dy Dy B O B O O Dy Dy Dy O O O O O O O O", "tags": "00111101010010011110101010000111100000111001111110000100010111100000100121211221211121122222111212121221122221222221121211111112212111122221121211111111111111111111", "positions_angstrom": [[3.792, 8.636, 7.652], [7.759, 6.128, 5.92], [9.73, 0.95, 9.289], [5.338, 9.384, 12.35], [10.42, 8.743, 8.829], [1.556, 10.242, 10.861], [2.529, 9.743, 5.723], [4.175, 5.41, 9.842], [0.84, 8.974, 7.527], [9.763, 7.279, 9.089], [9.82, 1.981, 8.055], [0.315, 0.647, 6.035], [0.916, 8.838, 10.13], [5.934, 2.507, 5.629], [5.158, 8.145, 8.394], [5.861, 0.41, 11.866], [8.066, 3.269, 11.859], [3.14, 1.348, 9.072], [4.964, 1.597, 12.468], [5.305, 6.587, 8.011], [2.475, 3.712, 11.068], [7.894, 6.068, 7.53], [4.855, 5.311, 11.31], [7.062, 10.428, 5.583], [6.546, 3.032, 9.653], [6.581, 5.103, 5.471], [7.075, 1.338, 7.781], [5.059, 8.904, 5.346], [7.426, 7.683, 5.51], [5.132, 8.312, 9.988], [2.945, 8.229, 11.546], [6.028, 0.509, 10.263], [7.473, 4.037, 10.54], [0.003, 4.905, 6.058], [1.467, 10.311, 6.808], [2.9, 5.617, 5.852], [6.392, 8.9, 7.651], [5.436, 4.038, 5.937], [3.869, 4.198, 11.924], [4.883, 6.722, 12.15], [8.631, 1.41, 10.339], [0.161, 3.307, 5.905], [8.515, 2.015, 5.732], [6.434, 5.079, 11.177], [1.25, 10.17, 12.418], [0.602, 0.846, 10.106], [2.908, 2.829, 9.703], [8.498, 1.701, 11.934], [6.088, 1.592, 9.038], [7.073, 1.446, 6.163], [10.377, 5.223, 7.657], [4.625, 1.343, 8.361], [3.629, 8.592, 6.017], [8.617, 4.894, 9.715], [6.535, 8.962, 6.012], [9.963, 1.967, 6.435], [4.356, 5.309, 8.276], [1.652, 5.05, 10.695], [9.2, 5.596, 5.337], [4.785, 1.902, 14.113], [3.011, 0.201, 10.26], [4.526, 8.189, 11.496], [9.329, 9.924, 8.826], [1.372, 5.433, 5.384], [4.016, 4.548, 5.265], [2.956, 5.472, 7.478], [5.168, 4.098, 7.552], [2.117, 0.875, 7.882], [9.681, 1.356, 12.908], [3.246, 7.139, 5.445], [9.157, 5.873, 8.51], [7.394, 0.55, 12.434], [4.359, 7.443, 22.806], [6.0, 1.531, 17.215], [0.862, 10.257, 22.761], [6.078, 0.043, 18.657], [4.422, 9.159, 19.069], [0.861, 3.637, 21.271], [4.362, 8.889, 21.284], [7.627, 5.377, 14.669], [6.113, 5.052, 20.79], [2.611, 5.392, 18.642], [7.74, 9.108, 19.117], [0.489, 1.205, 18.408], [4.36, 3.636, 21.274], [9.584, 3.839, 17.281], [0.34, 8.202, 14.894], [6.113, 10.302, 20.8], [0.86, 5.003, 22.746], [7.859, 10.257, 22.761], [7.863, 5.004, 22.746], [2.611, 5.051, 20.79], [7.77, 3.9, 19.116], [2.737, 6.64, 17.008], [2.608, -0.012, 18.634], [7.858, 2.199, 22.802], [4.748, 7.698, 15.228], [7.858, 7.444, 22.805], [0.814, 6.403, 18.734], [6.11, 6.299, 22.376], [5.949, 9.244, 14.913], [4.359, 2.197, 22.804], [0.861, 8.891, 21.287], [1.049, 2.814, 17.367], [7.669, 2.7, 17.388], [2.612, 2.522, 20.989], [9.611, 7.776, 20.995], [7.861, 8.89, 21.285], [9.61, 10.303, 20.805], [6.129, 5.358, 18.72], [6.11, 7.776, 20.993], [2.61, 10.303, 20.802], [9.61, 6.298, 22.376], [9.609, 1.056, 22.385], [2.61, 6.299, 22.376], [2.634, 1.52, 17.276], [9.619, 5.322, 18.681], [0.861, 2.199, 22.801], [9.599, 10.343, 18.742], [6.11, 1.052, 22.383], [0.901, 9.229, 19.123], [7.896, 7.844, 17.39], [6.174, 6.66, 17.083], [2.772, 9.253, 17.101], [0.933, 3.893, 19.108], [6.127, 9.262, 16.988], [4.351, 1.171, 19.005], [9.61, 2.524, 20.991], [4.365, 10.255, 22.758], [6.059, 4.072, 17.1], [4.362, 5.003, 22.747], [3.292, 1.635, 14.575], [9.41, 6.464, 16.85], [2.693, 4.007, 17.133], [4.297, 7.846, 17.321], [9.612, 5.051, 20.789], [6.109, 2.524, 20.99], [7.86, 3.638, 21.272], [2.611, 7.777, 20.994], [4.397, 3.901, 19.13], [4.321, 2.626, 17.554], [2.611, 1.054, 22.384], [9.456, 9.133, 17.198], [0.861, 7.443, 22.805], [7.914, 6.477, 18.934], [5.689, 5.402, 15.163], [9.545, 4.87, 15.174], [9.495, 9.653, 13.775], [9.837, 1.74, 15.392], [0.317, 2.793, 15.335], [0.166, 7.271, 13.914], [7.799, 8.72, 14.807], [8.554, 2.063, 15.684], [1.234, 6.951, 11.429], [1.426, 1.511, 13.638], [0.895, 7.938, 17.047], [4.389, 6.454, 18.9], [1.662, 2.783, 12.042], [8.007, 1.138, 18.609], [10.122, 7.763, 12.71], [5.686, 0.659, 14.687], [5.249, 3.35, 14.62], [0.503, 5.951, 13.986], [10.38, 0.513, 15.253]]}, "notes_on_the_results": {"known_limit": "Where our DFT code holds a lanthanide's 4f shell in the core, it uses pslibrary's PAW files with an added f projector. That projector was set by agreement with VASP, so a repeat in VASP isn't wholly independent. "}, "run_times": ["melt and quench of 2 cells with the learned potential PET-MAD, 64 runs (164 atoms): 3,274 to 5,510 s each on 4 vCPUs (AMD EPYC).", "r²SCAN relaxation in our DFT code, 128 runs (164 atoms): 138 to 979 s each on 16 vCPUs (AMD EPYC, Intel Xeon).", "HSE06 single point in our DFT code, 4 runs (164 atoms): 504 to 807 s each on 16 vCPUs (AMD EPYC)."]}